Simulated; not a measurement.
{"property": "charge levels of a point defect", "host": "wurtzite GaN", "formula": "GaN", "space_group": "P6_3mc", "defect": "P on a site of N", "symbol": "P_N", "method": "The defects' values and the gaps are calculated by DFT, and not measured. The main ones are the hybrid HSE06's, with r²SCAN's beside them where those were obtained. The program is the DFT code, a plane-wave PAW code, at 420 eV, with one mean-value k-point in each supercell. In every functional the cell is held at r²SCAN's lattice, and the host's sites and the distances between them are r²SCAN's. At each charge r²SCAN relaxed many starts in the small cell (sites, bonds made or broken, spins and random moves), and the best of those in the main cell. HSE06 then relaxed the best few at the charges that might be stable, with further starts where a carrier might settle on one atom. Charged cells have Kumagai and Oba's correction (Phys. Rev. B 89, 195205), by our own code, with the static permittivity. Band edges are the perfect crystal's in the same functional, a hybrid's from a coarse mesh plus r²SCAN's change to a fine one, and they aren't shifted to the measured gap. As a check of the size, r²SCAN's lowest structures were relaxed again in the large cell. There is no spin–orbit coupling, dispersion term or vibrational energy. Each run's spin is collinear and fixed. Open shells with no net spin were tried only on dangling bonds in a covalent crystal, or where some moments had turned over by themselves. Holes on separate anions were mostly tried only with parallel spins, so their net spin is undecided.", "known_error": "Against 60 measured levels of pairs, most of them in Si and none a deep one in an oxide, this method's HSE06 missed by 0.09 eV on average and by at most 0.42, so close levels or spins may be in the wrong order, and 14 of the 60 came out metastable or at or beyond a band's edge. Against 18 measured binding energies HSE06 missed by 0.21 eV on average and by at most 0.74, nearly always binding too strongly. Other functionals' values weren't checked against measurements. Levels in wide-gap oxides and nitrides are probably less sure, since they move with the share of exact exchange. The large cell moved about 95% of r²SCAN's levels and bindings by 0.09 eV or less, though it tends to move a layered host's further. Searching 61 defects again, with three times the random moves, found a lower state in HSE06 for 5 of them, by 0.2 to 0.5 eV, and at 7 of 183 stable charges.", "definitions": "Each charge has the lowest sites, shape and spin that were found for it, so a level may join states on unlike sites. Levels are thermodynamic. Stable charges, structures and unlabelled values are HSE06's. A level at or just beyond an edge is of a localised state, and may lie inside the real gap, above all where HSE06's is too narrow. Another functional's values are for the same charges, from its own valence band, and may lie outside its own gap. They're left out where no such state was obtained in it, or its lowest isn't counted. A state isn't counted if a carrier has over 30% of its weight spread on the far half of the atoms, so shallow, hydrogen-like levels are missing, and such a donor or acceptor shows as charged across the gap. Nor is one in which the host breaks down at an extreme charge, by joining its anions with more holes than the parts bring or by further atoms leaving their sites, though most that have a milder charge's shape do count, as do most pairs with v_O at +2. Such states weren't searched in full. A state's energy is its cell's less the perfect cell's, with its electrons exchanged at the valence band's top and no reservoir for its atoms. Its nearest atoms are in Å from its middle. An atom's moment is the spin in its share of the cell, which can be a neighbour's dangling bond's. A small v is a vacancy.", "notes_with_values_in_HSE06_unless_they_name_another_method": [], "band_gap_eV": {"HSE06": 3.2, "r2SCAN": 2.35}, "stable_charges_in_HSE06": [1, 0], "charge_transition_levels": [{"transition": "(+1/0)", "above_valence_band_eV": {"HSE06": 0.16, "r2SCAN": -0.08, "r2SCAN_in_the_large_cell": -0.07}, "below_conduction_band_in_HSE06_eV": 3.04}], "states": [{"method": "HSE06", "charge": 5, "stable_for_fermi_levels_eV": null, "net_spin_μB": 1, "structure": "One P lies between the sites, with 2 N at 1.68 to 1.69 Å and 4 Ga at 2.45 to 2.60 Å. A 4-fold site of N is empty, 1.54 Å from the P. Of the host's other atoms, these have drawn apart: Ga–N from 1.95 to 2.59 Å and N–Ga from 1.95 to 2.61 Å. Its largest moments, in μB, are 0.44 on P.", "energy_eV": {"HSE06": -369.19}, "of_which_Kumagai_Oba_correction_eV": 4.163}, {"method": "HSE06", "charge": 4, "stable_for_fermi_levels_eV": null, "net_spin_μB": 0, "structure": "One P lies between the sites, with 2 N at 1.76 Å and 4 Ga at 2.36 to 2.62 Å. A 4-fold site of N is empty, 1.42 Å from the P. Of the host's other atoms, these have drawn apart: Ga–N from 1.95 to 2.53 Å and N–Ga from 1.95 to 2.55 Å.", "energy_eV": {"HSE06": -369.728}, "of_which_Kumagai_Oba_correction_eV": 2.703}, {"method": "HSE06", "charge": 3, "stable_for_fermi_levels_eV": null, "net_spin_μB": 1, "structure": "One P lies 0.61 Å from a 4-fold site of N, with 1 N at 1.77 Å and 4 Ga at 2.22 to 2.54 Å. Of the host's other atoms, these have drawn together: Ga–Ga from 3.18 to 2.67 Å, Ga–Ga from 3.18 to 2.66 Å and Ga–N from 3.23 to 2.21 Å. Of the host's other atoms, these have drawn apart: Ga–N from 1.95 to 3.19 Å. Its largest moments, in μB, are 0.48 on P.", "energy_eV": {"HSE06": -369.594}, "of_which_Kumagai_Oba_correction_eV": 1.559}, {"method": "HSE06", "charge": 2, "stable_for_fermi_levels_eV": null, "net_spin_μB": 2, "structure": "One P lies on a 4-fold site of N, with 4 Ga at 2.25 to 2.34 Å. Its largest moments, in μB, are 0.68 on P.", "energy_eV": {"HSE06": -369.871}, "of_which_Kumagai_Oba_correction_eV": 0.736}, {"method": "HSE06", "charge": 1, "stable_for_fermi_levels_eV": [0.0, 0.16], "net_spin_μB": 1, "structure": "One P lies on a 4-fold site of N, with 4 Ga at 2.23 to 2.29 Å. Its largest moments, in μB, are 0.36 on P.", "energy_eV": {"HSE06": -370.182}, "of_which_Kumagai_Oba_correction_eV": 0.216, "nearest_atoms": ["P 0.00 0.00 0.00", "Ga 0.03 -2.09 0.78", "Ga 0.01 0.01 -2.23", "Ga -1.79 1.11 0.80", "Ga 1.84 1.10 0.81"]}, {"method": "HSE06", "charge": 0, "stable_for_fermi_levels_eV": [0.16, 3.2], "net_spin_μB": 0, "structure": "One P lies on a 4-fold site of N, with 4 Ga at 2.20 to 2.22 Å.", "energy_eV": {"HSE06": -370.021}, "of_which_Kumagai_Oba_correction_eV": 0, "nearest_atoms": ["P 0.00 0.00 0.00", "Ga 1.80 1.03 0.75", "Ga -1.80 1.03 0.74", "Ga 0.00 -2.08 0.74", "Ga 0.00 0.00 -2.22"]}], "search": {"charges_tried": [-2, -1, 0, 1, 2, 3, 4, 5, 6], "r2SCAN_relaxations_in_the_small_cell": 476, "r2SCAN_relaxations_in_the_main_cell": 36, "HSE06_relaxations": 16}, "host_crystal": {"lattice": "relaxed in r²SCAN", "primitive_cell_Å": ["3.1830 0.0000 0.0000", "-1.5915 2.7566 0.0000", "0.0000 0.0000 5.1833"], "atoms_Å": ["Ga 0.0000 1.8377 0.0001", "Ga 1.5915 0.9189 2.5917", "N 0.0000 1.8377 1.9530", "N 1.5915 0.9189 4.5447"], "static_permittivity_in_r2SCAN_xx_yy_zz": [9.6, 9.6, 10.6], "supercells": {"small": {"atoms": 72, "nearest_image_Å": 9.9}, "main": {"atoms": 156, "nearest_image_Å": 12.6, "matrix": [[3, -1, 1], [-2, -3, 2], [1, -2, -2]], "k_point": [0.23, 0.27, 0.25]}, "large": {"atoms": 312, "nearest_image_Å": 16.4}}}, "run_times": ["search of many r²SCAN relaxations, four at a time, in the small cell, 9 runs (72 atoms): 286 to 1,735 s each on 16 vCPUs (AMD EPYC).", "r²SCAN relaxation, in the main cell, 37 runs: 49 to 410 s each on 8 vCPUs (AMD EPYC).", "HSE06 band edges, in the primitive cell (4 atoms): 11 s on 32 vCPUs (AMD EPYC).", "r²SCAN band edges, in the primitive cell, 2 runs (4 atoms): 6 to 9 s each on 32 vCPUs (AMD EPYC).", "HSE06 relaxation, in the main cell, 17 runs: 6 to 23 s each on one H100.", "r²SCAN relaxation, in the large cell: 58 s on 32 vCPUs (AMD EPYC).", "r²SCAN relaxation, in the large cell, 6 runs: 5 to 15 s each on one H100."]}